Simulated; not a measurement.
{"formula": "SrMoO4", "space_group": "I4_1/a", "property": "relaxed structure and ground state", "method": {"name": "r²SCAN0", "program": "dft", "in_general": "The crystal is relaxed with density functional theory in a plane-wave PAW code, using r²SCAN0, a hybrid of r²SCAN with a quarter of exact exchange, with spin. DFT starts from a learned potential's guess (PET-MAD or PET-OMat) where that lies near the starting structure, and from the starting structure too where the guess goes far. A few collinear magnetic orders are tried wherever a moment survives, and the relaxation keeps the starting symmetry unless such an order lowers it. All this is at 0 K, for perfectly ordered crystals, without zero-point energy, spin–orbit coupling, a Hubbard U or long-range dispersion forces. Here r²SCAN relaxes each crystal first and searches its magnetic orders. r²SCAN0 then relaxes it again on a coarser k-mesh, and its energy is corrected to the usual mesh by the change that r²SCAN shows between the two. In HSE06, where we tested it, that leaves an error of about 2 meV per atom in an insulator, and up to 20 in a metal. Where both functionals give a crystal no moments and a gap of over 0.15 eV, and r²SCAN shows that the coarser mesh displaces its structure, that is corrected in the same way."}, "values": {"volume_Å3_per_atom": 14.42, "density_g_per_cm3": 4.75, "formation_energy_eV_per_atom": -2.717, "band_gap_eV": 6.52, "least_direct_gap_eV": 6.52, "magnetic_order": "none"}, "structure": {"origin_choice": 2, "cell": {"a": 5.389, "c": 11.919}, "sites": [["Sr", "4a", 0, 0.25, 0.125], ["Mo", "4b", 0, 0.25, 0.625], ["O", "16f", 0.137, 0.0152, 0.7061]], "relaxed_in": "r²SCAN0", "starting_structure": "a measured one from the Crystallography Open Database", "before_relaxation": {"space_group": "I4_1/a", "origin_choice": 2, "cell": {"a": 5.395, "c": 12.026}, "sites": [["Sr", "4a", 0, 0.25, 0.125], ["Mo", "4b", 0, 0.25, 0.625], ["O", "16f", 0.1354, 0.0127, 0.7067]]}}, "measured": ["Measured at an unlisted temperature: a = 5.395 Å and c = 12.026 Å (Bernuy-Lopez et al., Chemistry of Materials, 2007; COD 4001303). The relaxed volume is 1.1% smaller. In the measured cell, the relaxed fractional coordinates put every atom within 0.02 Å of its measured place."], "notes_on_the_results": {"notes": ["Relaxed SrMoO₄: space group I4_1/a, 12 atoms in the primitive cell, 14.42 Å³ per atom, 4.75 g/cm³", "Neighbours: Sr has 8 O (4 at 2.58 and 4 at 2.61 Å) [SrO₈ triangular dodecahedron]. Mo has 4 O at 1.76 Å [MoO₄ tetrahedron]. O has 1 Mo at 1.76 Å and 2 Sr at 2.58 and 2.61 Å. The shortest Sr–Mo distance is 3.81 Å.", "Formation energy: −2.717 eV per atom, from fcc Sr (space group Fm-3m, ferromagnetic in the lowest state that our search found in r²SCAN0, unlike the real metal), bcc Mo (space group Im-3m) and O₂ molecules.", "Magnetism: no moments.", "r²SCAN had relaxed the crystal to 14.62 Å³ per atom.", "Band gap (r²SCAN0): 6.52 eV, direct, at Γ. On this structure r²SCAN's gap is 4.35 eV, and direct."]}, "run_times": {"this_calculation": ["r²SCAN single point, 4 runs (12 atoms): from 2 s (16 k-points) to 14 s (75 k-points, spin-polarised) on 4 vCPUs (Intel Xeon), summing to 27 s.", "r²SCAN relaxation (12 atoms, 75 k-points, 5 steps): 14 s on 4 vCPUs (Intel Xeon).", "r²SCAN0 relaxation (12 atoms, 16 k-points, 5 steps): 95 s on 16 vCPUs (Intel Xeon).", "r²SCAN single point with band energies, 2 runs (12 atoms, 75 k-points): 3 s (bands at 3 k-points) and 6 s (bands at 49 k-points) on 4 vCPUs (Intel Xeon).", "r²SCAN0 single point with band energies (12 atoms, 32 k-points, bands at 2 k-points): 23 s on 16 vCPUs (AMD EPYC).", "Together these used 35 vCPU-minutes."]}}